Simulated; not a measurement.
{"material": "amorphous Al₆₁Te₃₉ oxide", "family": "optical oxide films and glasses", "design": {"base": "Al", "second": "Te", "second_percent": 39, "third": null, "third_percent": 0, "fourth": null, "fourth_percent": 0}, "nominal_atomic_percent": {"Al": 22.63, "O": 62.89, "Te": 14.47}, "method": "The learned potential PET-MAD-S 1.6 cooled 6 melts of about 97 atoms (starting temperature 3200 to 3400 K) at 70 to 76 K/ps, with its pressure corrected to DFT's, to 45% of their starting temperature, and then to 300 K in a few ps. r²SCAN+rVV10 then relaxed each glass's atoms and volume at 0 K. Springs kept the hot anions from pairing. So fast a quench leaves more disorder than a real glass has, and the composition may really crystallise or unmix. VASP then calculated the cells in r²SCAN+rVV10 at one k-point, without spin. A cell counts as relaxed if no force is over 0.15 eV/Å. A learned potential proposes how the ions follow a strain or a field, and directions in which it slides are pinned. That can leave one cell's modulus a fifth too high. The moduli are Voigt's averages, an upper bound. Neighbours are counted within 1.32 times the cation's usual distance to its three nearest anions, and their means are over the cations. The mean bond length averages each kind of bond's median. The formation energy is from the elements' crystals and molecules, whose runs had their own cutoff and k-meshes, with no correction. The electrons' responses are plain r²SCAN's. The spectrum is of independent electrons on a finer mesh, with the empty bands raised by HSE06's shift. Tauc's line is fitted where α is 30,000 to 200,000 per cm, and no gap is given where it ends well below the cells' lowest transitions. The index is at 633 nm, from ε∞ in a finite field, with that spectrum's dispersion.", "check_against_measurements": {"summary": "Against measurements on dense films and bulk glasses of oxides and oxynitrides, this method's mean error, and its root-mean-square error in a change, were: density 1% low and 5% (45 cases); Young's modulus 18% low and 21% (29 cases); index 1% high and 3% (34 cases); dielectric constant κ 3% low and 37% (76 cases); Tauc gap 13% low and 23% (31 cases, and 1 with no value). Over amorphous materials of all sorts, they were 1% high and 2% for 50 bond lengths, and 1% high and 13% for 53 coordination numbers. No formation energy or thermal conductivity was compared.", "properties": {"density": {"bar": "met", "least_change_taken_as_resolved": "12%"}, "Young's modulus": {"bar": "missed, with an error in a change of 21% (23% among films), against a bar of 11% and 64% for predicting no change", "least_change_taken_as_resolved": "26%"}, "refractive index": {"bar": "missed, with an error in a change of 4.1% among films, against a bar of 3.5% and 19% for predicting no change", "least_change_taken_as_resolved": "7%"}, "dielectric constant κ": {"bar": "missed, with an error in a change of 37% (45% among films), against a bar of 15% and 90% for predicting no change", "least_change_taken_as_resolved": "57%"}, "Tauc gap": {"bar": "missed, with an error in a change of 23%, against a bar of 9% and 39% for predicting no change", "least_change_taken_as_resolved": "26%"}, "mean bond length": {"bar": "missed, with an error in a change of 2.7% among films, against a bar of 2% and 22% for predicting no change", "least_change_taken_as_resolved": "4%"}, "mean coordination number": {"bar": "missed, with an error in a change of 13% (15% among films), against a bar of 10% and 69% for predicting no change", "least_change_taken_as_resolved": "17%"}}}, "density_g_per_cm3": {"mean": 4.423, "standard_error": 0.035, "cells": 6}, "youngs_modulus_gpa": {"mean": 95.111, "standard_error": 2.385, "cells": 6}, "refractive_index": {"mean": 1.9, "standard_error": 0.009, "cells": 4}, "static_dielectric_constant": {"mean": 12.668, "standard_error": 1.192, "cells": 4}, "tauc_gap_ev": {"mean": 3.928, "standard_error": 0.118, "cells": 4}, "mean_coordination": {"mean": 4.389, "standard_error": 0.049, "cells": 6}, "mean_bond_length_angstrom": {"mean": 1.861, "standard_error": 0.005, "cells": 6}, "formation_energy_ev_per_atom": {"mean": -2.299, "standard_error": 0.003, "cells": 6}, "reuss_lower_bound_on_youngs_modulus_gpa": 88.661, "neighbours": {"Al": {"O": {"number": 4.674, "median_distance_angstrom": 1.816}}, "O": {"Al": {"number": 1.686, "median_distance_angstrom": 1.816}, "Te": {"number": 0.904, "median_distance_angstrom": 1.945}}, "Te": {"O": {"number": 3.94, "median_distance_angstrom": 1.945}}}, "spectrum": {"note": "Near and below the gap it includes the defect states that so fast a quench leaves.", "photon_energy_ev": [2.9, 3.4, 3.9, 4.4, 4.9, 5.4, 5.9, 6.4, 6.9], "epsilon_2": [0.0, 0.011, 0.043, 0.176, 0.709, 1.435, 2.33, 3.178, 3.637]}, "notes_on_the_results": {"remarks": ["HSE06's highest filled and lowest empty levels at Γ, which may be a defect's, lie 3.36, 3.97, 4.12, 4.35 eV apart in the cells. It puts the six levels on each side of the gap 0.96 eV further apart, on average, than r²SCAN does.", "Tauc's line is fitted to the cells' mean r²SCAN spectrum of independent electrons, raised by that much, where α is 30,000 to 200,000 cm⁻¹. α first reaches 10,000 cm⁻¹ at 4.05 eV and 100,000 cm⁻¹ at 5.10 eV.", "The cells' own indices are 1.878, 1.896, 1.912, 1.915, and those cells' mean density is 4.397 g/cm³."]}, "run_times": ["melt and quench on the learned potential PET-MAD-S 1.6 (with VASP's single points, to correct its pressure), 6 runs (97 atoms): 5,481 to 5,942 s each on 4 vCPUs (AMD EPYC).", "r²SCAN+rVV10 relaxation in VASP, 6 runs (97 atoms): 196 to 454 s each on 16 vCPUs (AMD EPYC, Intel Xeon).", "r²SCAN response to a field in VASP, 4 runs (97 atoms): 497 to 1,188 s each on 16 vCPUs (AMD EPYC, Intel Xeon).", "r²SCAN+rVV10 force constants in VASP, 4 runs (97 atoms): 292 to 461 s each on 16 vCPUs (AMD EPYC).", "r²SCAN+rVV10 elastic constants in VASP, 6 runs (97 atoms): 511 to 1,078 s each on 16 vCPUs (AMD EPYC, Intel Xeon).", "HSE06 levels in VASP, 4 runs (97 atoms): 82 to 166 s each on 16 vCPUs (AMD EPYC, Intel Xeon).", "r²SCAN optical spectrum in VASP, 4 runs (97 atoms): 422 to 561 s each on 16 vCPUs (AMD EPYC)."]}